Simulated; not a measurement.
{"formula": "YHfTiIr2", "space_group": "I-4m2", "property": "electric field gradients and quadrupole couplings", "method": {"name": "r²SCAN", "program": "dft", "known_error": "These runs use's own PAW data, which differ from the ground state's."}, "notes": ["The gradients are for atoms at rest. Vzz is the tensor's principal value of largest size. A coupling is the size of eQVzz/h, for the isotope's tabulated quadrupole moment Q (Stone, IAEA, INDC(NDS)-0833, 2021).", "Spin–orbit coupling is left out, which can move the gradients at and beside Hf and Ir. In our tests it moved some heavy elements' by next to nothing, and Bi's in Bi₂Se₃ by over half."], "caution": "Some of these results are doubtful; see the notes after them.", "structure": {"cell": {"a": 4.333, "c": 10.893}, "sites": [["Y", "2a", 0, 0, 0], ["Hf", "2c", 0, 0.5, 0.25], ["Ti", "2d", 0, 0.5, 0.75], ["Ir", "4e", 0, 0, 0.3833]], "relaxed_in": "r²SCAN", "starting_structure": "a calculated one from the Alexandria database"}, "values": {"sites": {"Y": {"Vzz_1e21_V_per_m2": 4.46, "asymmetry": 0.0}, "Hf": {"Vzz_1e21_V_per_m2": 18.1, "asymmetry": 0.0, "isotope": "177Hf", "quadrupole_coupling_size_MHz": 1478, "highest_NQR_line_MHz": 317}, "Ti": {"Vzz_1e21_V_per_m2": 2.61, "asymmetry": 0.0, "isotope": "49Ti", "quadrupole_coupling_size_MHz": 15.6, "highest_NQR_line_MHz": 3.34}, "Ir": {"Vzz_1e21_V_per_m2": -17.1, "asymmetry": 0.19, "Vzz_axis": "along c (towards a neighbouring Ir)", "isotope": "191Ir", "quadrupole_coupling_size_MHz": 337, "highest_NQR_line_MHz": 169}}}, "ground_state": {"method": "r²SCAN", "program": "dft", "energy_above_hull_meV_per_atom": 45, "magnetic_order": "none"}, "notes_on_the_results": {"notes": ["By Löwdin's projections in the DFT code, Ir's d orbitals hold 8.01 electrons, and dxy + dx²−y² − (dxz + dyz)/2 − dz² is +0.06, with z along the axis of Vzz. These counts move charge from anions to cations, so they compare only between sites with like neighbours, and to about 0.03 electron. A positive imbalance makes Vzz more positive, but uneven p orbitals, which aren't counted, often outweigh it.", "The gradient at Ir is less sure than the known error says.", "At Y, Hf and Ti, a coarser mesh of k-points may change the gradient by up to a quarter, or by 0.04 × 10²¹ V/m² where it is small."]}, "run_times": {"this_property": ["r²SCAN single point with electric field gradients (5 atoms, 4,000 k-points): 99 s on 4 vCPUs (Intel Xeon).", "r²SCAN single point with electric field gradients on a coarser k-mesh as a check (5 atoms, 1,944 k-points): 35 s on 4 vCPUs (Intel Xeon).", "r²SCAN single point (5 atoms, 864 k-points): 44 s on 4 vCPUs (Intel Xeon).", "Together these used 12 vCPU-minutes."]}}